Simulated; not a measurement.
{"formula": "Ba2InGaS5", "space_group": "Cmc2_1", "property": "phonon spectrum", "method": {"name": "harmonic phonons by finite displacements in r²SCAN+rVV10", "program": "The DFT code for the forces and phonopy 4.13 for the dynamical matrices, with our own scripts for the force constants, their interpolation and the sums", "known_error": "In our tests of r²SCAN on insulators without moments, the highest optical frequency at Γ, without any longitudinal shift, was typically 1.3% from the measured one (91 crystals) and the entropy at 298 K 1.2% (62), with nine in ten within about 6 and 4%, but one soft polar mode was 30% too low. Those tests had phonopy's usual interpolation, and not this one, which hasn't been tested against measurement. It's least sure for the softest sound waves, which it can make too stiff or too soft, and so for the displacements, above all in layers, chains or molecules."}, "notes": ["The force constants are from frozen waves at 6 distinct wavevectors, on a superlattice that is at least 7 Å across.", "The LO–TO splitting is from Born charges and ε∞ found by perturbation theory with r²SCAN.", "The optical frequencies at Γ are without the shift of the longitudinal modes.", "On a superlattice under 10 Å across the displacements may be off by 5% or more, since it has few of the long waves on which they rest.", "The sums over the modes are given whether or not the crystal survives to each temperature, and leave out anharmonicity and thermal expansion.", "An instability between the calculated wavevectors could be missed, as could a weak one to a uniform strain.", "The Debye temperature is that of a Debye spectrum with the same mean frequency, and can lie far from the usual one, which rests on the sound waves.", "Wavevectors q are in the reciprocal axes of the conventional cell. After ≡ comes the shortest equivalent one.", "The remaining notes are on the crystal's structure and ground state.", "The gap in r²SCAN+rVV10 is typically 20 to 30% too narrow, by our tests."], "structure": {"cell": {"a": 3.963, "b": 18.193, "c": 12.611}, "sites": [["Ba", "4a", 0, 0.1166, 0], ["Ba", "4a", 0, 0.1289, 0.3721], ["In", "4a", 0, 0.215, 0.659], ["Ga", "4a", 0, 0.4383, 0.2477], ["S", "4a", 0, 0.052, 0.6467], ["S", "4a", 0, 0.2899, 0.0249], ["S", "4a", 0, 0.3157, 0.3016], ["S", "4a", 0, 0.3512, 0.6839], ["S", "4a", 0, 0.4989, 0.4009]], "relaxed_in": "r²SCAN+rVV10", "starting_structure": "a calculated one from the Alexandria database"}, "values": {"has_imaginary_modes": false, "highest_frequency_cm-1": 393, "optical_frequencies_at_gamma_cm-1": [42, 50, 52, 58, 63, 65, 68, 72, 73, 78, 79, 82, 83, 91, 92, 93, 97, 101, 113, 125, 126, 132, 132, 161, 163, 186, 187, 188, 192, 194, 196, 205, 217, 223, 225, 228, 232, 254, 254, 263, 270, 270, 286, 292, 293, 297, 300, 316, 316, 373, 389], "highest_longitudinal_frequency_at_gamma_cm-1": 393, "frequencies_at_zone_boundary_cm-1": {"q = (1, 0, 0) ≡ (0, 1, 0)": [25, 40, 42, 42, 44, 44, 62, 63, 65, 66, 66, 74, 77, 78, 78, 83, 87, 92, 93, 100, 107, 109, 120, 127, 132, 135, 163, 164, 186, 188, 189, 193, 193, 200, 210, 214, 223, 225, 233, 244, 256, 263, 267, 269, 270, 278, 294, 300, 302, 303, 320, 332, 374, 392], "q = (0, 0, 1/2)": [26, 26, 36, 36, 48, 48, 62, 62, 66, 66, 66, 66, 76, 76, 84, 84, 90, 90, 98, 98, 113, 113, 129, 129, 129, 129, 161, 161, 186, 186, 192, 192, 193, 193, 217, 217, 224, 224, 238, 238, 256, 256, 270, 270, 279, 279, 294, 294, 302, 302, 316, 316, 387, 387], "q = (1, 0, 1/2) ≡ (0, 1, 1/2)": [28, 28, 48, 48, 51, 51, 54, 54, 64, 64, 72, 72, 77, 77, 84, 84, 90, 90, 90, 90, 108, 108, 128, 128, 130, 130, 163, 163, 186, 186, 193, 193, 194, 194, 214, 214, 224, 224, 236, 236, 261, 261, 270, 270, 272, 272, 297, 297, 302, 302, 324, 324, 385, 385], "q = (1/2, 1/2, 0)": [43, 48, 55, 61, 62, 68, 74, 75, 80, 83, 85, 85, 94, 95, 105, 106, 110, 114, 118, 124, 125, 136, 147, 149, 153, 156, 166, 169, 199, 200, 206, 208, 223, 224, 226, 227, 233, 237, 238, 242, 262, 262, 271, 272, 273, 274, 286, 287, 293, 294, 313, 315, 362, 365], "q = (1/2, 1/2, 1/2)": [45, 45, 59, 59, 65, 65, 75, 75, 82, 82, 85, 85, 96, 96, 101, 101, 113, 113, 119, 119, 136, 136, 146, 146, 154, 154, 168, 168, 199, 199, 207, 207, 224, 224, 227, 227, 235, 235, 240, 240, 261, 261, 272, 272, 273, 273, 286, 286, 294, 294, 314, 314, 364, 364]}, "dispersion_cm-1": {"(ζ, 0, 0)": {"ζ = 0": [0, 0, 0, 42, 50, 52, 58, 63, 65, 68, 72, 73, 78, 79, 82, 84, 92, 93, 93, 97, 101, 113, 125, 126, 131, 140, 161, 163, 186, 187, 187, 192, 196, 205, 208, 217, 225, 228, 232, 254, 254, 254, 263, 270, 285, 292, 293, 297, 300, 315, 316, 317, 373, 389], "ζ = 1/2*": [43, 48, 56, 61, 63, 68, 74, 76, 80, 82, 85, 85, 95, 95, 104, 107, 109, 114, 120, 122, 125, 137, 145, 151, 153, 155, 166, 168, 199, 200, 207, 207, 222, 225, 225, 227, 234, 236, 239, 241, 261, 262, 271, 272, 273, 274, 285, 287, 293, 294, 313, 315, 362, 365], "ζ = 1": [25, 40, 42, 42, 44, 44, 62, 63, 65, 66, 66, 74, 77, 78, 78, 83, 87, 92, 93, 100, 107, 109, 120, 127, 132, 135, 163, 164, 186, 188, 189, 193, 193, 200, 210, 214, 223, 225, 233, 244, 256, 263, 267, 269, 270, 278, 294, 300, 302, 303, 320, 332, 374, 392]}, "(0, ζ, 0)": {"ζ = 0": [0, 0, 0, 42, 50, 52, 58, 63, 68, 72, 73, 76, 79, 79, 83, 83, 91, 92, 93, 97, 104, 113, 125, 126, 132, 132, 163, 166, 186, 187, 187, 192, 194, 198, 205, 223, 225, 225, 228, 254, 254, 261, 263, 269, 270, 286, 293, 297, 297, 304, 315, 334, 373, 393], "ζ = 1/2*": [18, 23, 29, 40, 48, 51, 56, 64, 67, 67, 73, 75, 76, 80, 81, 84, 92, 92, 93, 95, 104, 114, 123, 127, 132, 134, 163, 165, 186, 187, 188, 193, 194, 199, 207, 219, 223, 225, 231, 248, 255, 262, 266, 269, 270, 281, 294, 298, 300, 303, 317, 333, 373, 393], "ζ = 1": [25, 40, 42, 42, 44, 44, 62, 63, 65, 66, 66, 74, 77, 78, 78, 83, 87, 92, 93, 100, 107, 109, 120, 127, 132, 135, 163, 164, 186, 188, 189, 193, 193, 200, 210, 214, 223, 225, 233, 244, 256, 263, 267, 269, 270, 278, 294, 300, 302, 303, 320, 332, 374, 392]}, "(0, 0, ζ)": {"ζ = 0": [0, 0, 0, 44, 50, 52, 58, 63, 65, 70, 72, 73, 78, 80, 82, 83, 91, 92, 97, 98, 101, 116, 126, 127, 131, 132, 161, 163, 186, 187, 188, 192, 194, 196, 217, 218, 223, 225, 232, 245, 254, 258, 269, 270, 274, 285, 292, 295, 300, 305, 316, 317, 384, 389], "ζ = 1/4*": [14, 18, 24, 38, 51, 54, 58, 63, 64, 69, 69, 70, 77, 78, 83, 84, 90, 91, 94, 98, 107, 115, 127, 127, 131, 132, 161, 162, 186, 187, 190, 193, 194, 195, 217, 217, 223, 225, 234, 243, 255, 258, 270, 270, 275, 283, 293, 295, 301, 304, 316, 317, 385, 389], "ζ = 1/2": [26, 26, 36, 36, 48, 48, 62, 62, 66, 66, 66, 66, 76, 76, 84, 84, 90, 90, 98, 98, 113, 113, 129, 129, 129, 129, 161, 161, 186, 186, 192, 192, 193, 193, 217, 217, 224, 224, 238, 238, 256, 256, 270, 270, 279, 279, 294, 294, 302, 302, 316, 316, 387, 387]}}, "density_of_states": {"bin_width_cm-1": 20, "percent_of_modes": [0, 2, 8, 11, 10, 8, 6, 4, 4, 6, 6, 9, 3, 8, 7, 5, 1, 0, 3, 1]}, "mean_frequency_cm-1": 174, "mean_frequency_by_element_cm-1": {"Ba": 91, "In": 112, "Ga": 172, "S": 221}, "debye_temperature_of_the_mean_frequency_K": 335, "widest_gap_cm-1": 28, "branch_groups": [{"branches": 52, "range_cm-1": [0, 334], "kinetic_energy_percent": {"S": 55, "Ba": 23, "In": 12, "Ga": 10}}, {"branches": 2, "range_cm-1": [362, 393], "kinetic_energy_percent": {"S": 71, "Ga": 29}}], "zero_point_energy_meV_per_atom": 32.5, "vibrational_free_energy_meV_per_atom": {"50 K": 32, "100 K": 27, "200 K": 7, "298 K": -24, "600 K": -161, "1000 K": -401}, "vibrational_entropy_J_per_K_mol_atoms": {"50 K": 4.6, "100 K": 12.6, "200 K": 25.5, "298 K": 34.5, "600 K": 51.2, "1000 K": 63.8}, "isochoric_heat_capacity_J_per_K_mol_atoms": {"50 K": 7.9, "100 K": 15.3, "200 K": 21.4, "298 K": 23.2, "600 K": 24.5, "1000 K": 24.8}, "isochoric_specific_heat_at_298_K_J_per_g_K": 0.337, "mean_on_site_force_constant_N_per_m": {"Ba": 82, "In": 114, "Ga": 165, "S": 104}, "rms_displacement_along_one_axis_at_298_K_Å": {"Ba": 0.107, "In": 0.112, "Ga": 0.107, "S": 0.112}, "rms_displacement_along_one_axis_at_0_K_Å": {"Ba": 0.04, "In": 0.042, "Ga": 0.045, "S": 0.055}, "rms_displacement_by_axis_at_298_K_Å": {"Ba": {"a": 0.088, "b": 0.117, "c": 0.113}, "In": {"a": 0.092, "b": 0.133, "c": 0.107}, "Ga": {"a": 0.105, "b": 0.106, "c": 0.111}, "S": {"a": 0.103, "b": 0.123, "c": 0.108}}}, "ground_state": {"method": "r²SCAN+rVV10", "program": "dft", "energy_above_hull_meV_per_atom": 29, "magnetic_order": "none"}, "notes_on_the_results": {"notes": ["For the interpolation, each force constant, apart from the dipoles' part, which is summed by Ewald's method, is shared among its pair's periodic images, with weights that fall as the seventh power of their distance, and the shares are then adjusted to meet Born and Huang's conditions of rotational invariance and zero stress. That leaves the modes at the superlattice's own wavevectors as they were calculated.", "The zone's boundary is listed only where a wave doubles the cell. The softest mode there has 60% of its kinetic energy on Ba, 23% on In and 16% on S, and moves the atoms mostly along c. Ba moves furthest.", "The dispersion's lines are in the reciprocal axes of the conventional cell, and run from Γ up to the wave that doubles the primitive cell. A point with * is interpolated, which is least sure for the lowest branches, and can make a real mode imaginary, or an imaginary one real. At ζ = 0 the longitudinal modes have their shift for that direction. On a superlattice under 10 Å across, a low mode with * can be off by half or more, as one was in our test of HfVGe."]}, "run_times": {"this_property": ["r²SCAN+rVV10 single point, 145 runs: from 12 s (18 atoms, 80 k-points) to 58 s (36 atoms, 40 k-points) on 16 vCPUs, summing to 61 min.", "r²SCAN DFPT permittivity and Born charges with their ground state (18 atoms, 40 k-points, further k-points of its own for the field's response): 46 s on 16 vCPUs (AMD EPYC).", "phonopy, phonon spectrum and thermal properties from given force constants (18 atoms): 4 s on 4 vCPUs (AMD EPYC).", "phonopy, phonon spectrum and thermal properties from given force constants (18 atoms): 18 s on 1 vCPU (Intel Xeon).", "phonopy, phonon density of states from given force constants (18 atoms): 4 s on 1 vCPU (Intel Xeon).", "phonopy, phonon dispersion from given force constants (18 atoms): 1 s on 1 vCPU (Intel Xeon).", "Together these used 16 vCPU-hours."]}}